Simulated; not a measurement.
{"formula": "ReTe2", "space_group": "P-1", "property": "electronic permittivity and Born charges", "method": {"name": "HSE06 perturbation theory, with the ions held, on the structure from r²SCAN+rVV10", "program": "dft", "known_error": "In our tests of HSE06 on 19 crystals without moments, the electronic permittivity was typically 2% from the measured one, and at worst 35% too low."}, "notes": ["The indices and the reflectance, at normal incidence, hold well below the gap and above the vibrations, and the polarisability is by Clausius and Mossotti's relation. A single permittivity is a mean over directions, and the single index and the reflectance follow from the mean electronic permittivity. The principal indices are listed lowest first, and the birefringence is their spread.", "Tensors have x along a and y in the plane of a and b, and a Born tensor is that of the atom at its site's listed position, with a row for each direction of the field. An element's sites are numbered in the structure's order.", "The structure's stability wasn't tested in HSE06.", "The values leave out spin–orbit coupling.", "The remaining notes are on the crystal's structure and ground state.", "Without spin–orbit coupling, a narrow gap in r²SCAN+rVV10 of a compound of Sb, Te, Hg or Tl can be too wide as well as too narrow."], "caution": "Some of these results are doubtful; see the notes after them.", "values": {"electronic_permittivity": 13.0, "refractive_index": 3.61, "principal_refractive_indices": [2.779, 3.921, 4.0], "birefringence": 1.221, "reflectance_below_the_gap": 0.321, "electronic_polarisability_Å3_per_formula_unit": 14.9, "electronic_permittivity_tensor": [[16.0, -0.1, 0.06], [-0.1, 15.4, 0.02], [0.06, 0.02, 7.72]], "born_charges_e": [{"site": "Re1", "mean": -2.35, "tensor": [[-3.47, 0.39, 0.21], [0.76, -2.39, 0.09], [0.08, 0.18, -1.19]]}, {"site": "Re2", "mean": -3.07, "tensor": [[-4.31, -0.39, -0.52], [-0.85, -3.81, 0], [-0.18, -0.01, -1.1]]}, {"site": "Te1", "mean": 0.99, "tensor": [[1.05, 0.16, -0.07], [0, 1.24, 0.11], [0, -0.03, 0.67]]}, {"site": "Te2", "mean": 1.27, "tensor": [[1.94, -0.67, 0.05], [0.06, 1.46, -0.35], [0.03, -0.1, 0.4]]}, {"site": "Te3", "mean": 1.54, "tensor": [[2.59, -0.24, 0.25], [0.22, 1.3, 0.72], [0.09, -0.05, 0.73]]}, {"site": "Te4", "mean": 1.63, "tensor": [[2.2, 0.75, 0.07], [-0.19, 2.2, -0.56], [-0.02, 0.01, 0.49]]}]}, "structure": {"cell": {"a": 7.047, "b": 7.173, "c": 7.476, "alpha": 71.29, "beta": 76.75, "gamma": 60.98}, "sites": [["Re", "2i", 0.0109, 0.2981, 0.0035], ["Re", "2i", 0.4241, 0.3204, 0.0112], ["Te", "2i", 0.1128, 0.359, 0.2929], ["Te", "2i", 0.1659, 0.85, 0.185], ["Te", "2i", 0.3411, 0.6799, 0.7449], ["Te", "2i", 0.3784, 0.1228, 0.7865]], "relaxed_in": "r²SCAN+rVV10", "starting_structure": "a calculated one from the Materials Project"}, "ground_state": {"method": "r²SCAN+rVV10", "program": "dft", "energy_above_hull_meV_per_atom": 60, "magnetic_order": "none"}, "notes_on_the_results": {"notes": ["Light that passes straight through the layers has indices of 3.921 and 3.999, which differ by 0.078.", "Where the gap without exact exchange is narrow or closed, as it is here, HSE06's electronic permittivity can be far off."]}, "run_times": {"this_property": ["HSE06 single point (12 atoms, 3×3×3 k-mesh): 19 s on 16 vCPUs (AMD EPYC).", "HSE06 DFPT permittivity and Born charges with their ground state (12 atoms, 3×3×3 k-mesh, further k-points of its own for the field's response): 10 min on 32 vCPUs (AMD EPYC).", "Together these used 5.6 vCPU-hours."]}}